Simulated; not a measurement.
{"formula": "C16H14N2S3", "space_group": "P-1", "property": "relaxed structure and formation energy", "method": {"name": "r²SCAN+rVV10", "program": "dft", "known_error": "On molecular and organic crystals with hydrogen in our tests, none with a Hubbard U, it put 14 formation energies 0.1 eV per atom below their measured enthalpies, and made volumes 5% too small, on average. Its competing phases and elements may have used any of our builds. Put on one zero, their energies agreed within 0.13 meV per atom in nine of ten, but about one magnetic run in fifty ended in another state."}, "notes": ["The hull is built from a list of measured and predicted phases of these elements, in the same method. Most of those were relaxed by a learned potential and then loosely by DFT, which in a few left the potential's cell as it was.", "The formation energy leaves out zero-point energy, which matters with so much hydrogen.", "The cohesive energy is relative to free atoms, and not to free molecules.", "An organic compound can lie far above the hull and still keep, since its bonds change only over high barriers.", "The groups are judged by their atoms' distances, and leave out bonds to metals.", "A label such as C1 counts that element's sites, in the structure's order.", "The formation energy is relative to graphite, H₂ molecules, N₂ molecules and orthorhombic S₈.", "Our list of phases has no other structure of this formula, so none was compared.", "In a crystal of molecules, the gap in r²SCAN+rVV10 was typically 35 to 45% narrower than by G₀W₀ in our tests."], "structure": {"cell": {"a": 7.108, "b": 8.585, "c": 12.647, "alpha": 84.41, "beta": 79.93, "gamma": 75.59}, "sites": [["C", "2i", 0.0436, 0.1043, 0.096], ["C", "2i", 0.0432, 0.3318, 0.9309], ["C", "2i", 0.127, 0.6967, 0.0066], ["C", "2i", 0.104, 0.5126, 0.3396], ["C", "2i", 0.2223, 0.1258, 0.0412], ["C", "2i", 0.224, 0.2436, 0.9567], ["C", "2i", 0.2477, 0.7443, 0.3672], ["C", "2i", 0.2554, 0.0295, 0.4898], ["C", "2i", 0.2598, 0.8876, 0.5544], ["C", "2i", 0.254, 0.5908, 0.3186], ["C", "2i", 0.2701, 0.8937, 0.6634], ["C", "2i", 0.271, 0.1654, 0.5356], ["C", "2i", 0.2843, 0.0358, 0.7007], ["C", "2i", 0.3809, 0.3729, 0.2102], ["C", "2i", 0.3981, 0.4374, 0.7929], ["C", "2i", 0.4163, 0.5079, 0.2451], ["H", "2i", -0.0359, 0.5482, 0.3907], ["H", "2i", 0.041, 0.0122, 0.1612], ["H", "2i", 0.0319, 0.4234, 0.8658], ["H", "2i", 0.1102, 0.8333, 0.3595], ["H", "2i", 0.2686, 0.6245, 0.0234], ["H", "2i", 0.245, 0.036, 0.4051], ["H", "2i", 0.2697, 0.7891, 0.7187], ["H", "2i", 0.2731, 0.2753, 0.4853], ["H", "2i", 0.2945, 0.0404, 0.7851], ["H", "2i", 0.2841, 0.5351, 0.8303], ["H", "2i", 0.3578, 0.0525, 0.065], ["H", "2i", 0.3462, 0.3913, 0.7284], ["H", "2i", 0.3724, 0.7942, 0.3304], ["H", "2i", 0.4792, 0.2893, 0.1549], ["N", "2i", 0.1311, 0.8076, 0.9249], ["N", "2i", 0.2873, 0.1714, 0.6387], ["S", "2i", 0.1562, 0.343, 0.2693], ["S", "2i", 0.2627, 0.7011, 0.5098], ["S", "2i", 0.4526, 0.2734, 0.8949]], "relaxed_in": "r²SCAN+rVV10", "before_relaxation": {"source": "a measured one from the Crystallography Open Database", "space_group": "P-1", "cell": {"a": 7.336, "b": 8.593, "c": 13.03, "alpha": 84.28, "beta": 79.07, "gamma": 76.17}, "sites": [["C", "2i", 0.0465, 0.1137, 0.0944], ["C", "2i", 0.0522, 0.3238, 0.9269], ["C", "2i", 0.1143, 0.7041, 0.0111], ["C", "2i", 0.116, 0.5144, 0.3383], ["C", "2i", 0.2198, 0.1334, 0.0395], ["C", "2i", 0.2243, 0.243, 0.9539], ["C", "2i", 0.255, 0.7452, 0.3677], ["C", "2i", 0.2581, 0.0285, 0.4909], ["C", "2i", 0.2604, 0.8857, 0.5515], ["C", "2i", 0.2619, 0.5925, 0.319], ["C", "2i", 0.2682, 0.89, 0.6575], ["C", "2i", 0.2694, 0.1625, 0.5376], ["C", "2i", 0.2773, 0.0304, 0.6956], ["C", "2i", 0.3838, 0.3792, 0.212], ["C", "2i", 0.4, 0.4319, 0.7925], ["C", "2i", 0.4193, 0.5119, 0.2459], ["H", "2i", 0.0026, 0.5487, 0.3842], ["H", "2i", 0.0467, 0.0392, 0.1513], ["H", "2i", 0.0478, 0.3954, 0.8685], ["H", "2i", 0.1388, 0.8234, 0.3584], ["H", "2i", 0.2294, 0.6469, 0.0294], ["H", "2i", 0.2492, 0.0338, 0.4203], ["H", "2i", 0.2672, 0.7982, 0.7018], ["H", "2i", 0.2695, 0.2566, 0.4956], ["H", "2i", 0.2817, 0.0303, 0.7665], ["H", "2i", 0.2998, 0.5195, 0.8222], ["H", "2i", 0.3325, 0.074, 0.0594], ["H", "2i", 0.3589, 0.3935, 0.7351], ["H", "2i", 0.3627, 0.7898, 0.3344], ["H", "2i", 0.4689, 0.3135, 0.1633], ["N", "2i", 0.1216, 0.8059, 0.9282], ["N", "2i", 0.2802, 0.1676, 0.6377], ["S", "2i", 0.1658, 0.3471, 0.2689], ["S", "2i", 0.2623, 0.7006, 0.5059], ["S", "2i", 0.449, 0.2708, 0.8916]]}}, "values": {"formation_energy_eV_per_atom": 0.036, "energy_above_hull_meV_per_atom": 214, "cohesive_energy_eV_per_atom": 4.96, "band_gap_eV": 3.5, "gap_is_direct": true, "least_direct_gap_eV": 3.5, "density_g_per_cm3": 1.49, "volume_Å3_per_atom": 10.5, "magnetic_order": "none", "covalent_groups_of_non_metals_per_formula_unit": {"C16H14N2S3": 1}, "dimensions_of_bonding": 0, "is_polar": false, "nearest_neighbours_Å": {"C–H": 1.08, "C–N": 1.34, "C–C": 1.37, "C–S": 1.71}, "neighbours": {"C1, C3, C12 and C13": "1 H at 1.09 Å, 1 N at 1.34 Å and 1 C at 1.38 to 1.39 Å (N–C–C 124 to 125°)", "C2, C5, C8 and C11": "1 H at 1.08 Å and 2 C at 1.38 to 1.40 Å (C–C–C 118 to 119°)", "C4 and C14": "1 H at 1.08 Å, 1 C at 1.37 Å and 1 S at 1.71 Å (C–C–S 112°)", "C6 and C9": "2 C at 1.39 to 1.40 Å (118° apart) and 1 S at 1.74 Å", "C7 and C15": "2 H at 1.09 Å (110° apart), 1 C at 1.49 to 1.50 Å and 1 S at 1.82 to 1.83 Å (C–C–S 107 to 108°)", "C10 and C16": "3 C at 1.37 to 1.50 Å", "H1, H2, H3, H4, H5, H6, H7, H8, H9, H10, H11, H12, H13 and H14": "1 C at 1.08 to 1.09 Å", "N1 and N2": "2 C at 1.34 Å (116° apart)", "S1, S2 and S3": "2 C at 1.71 to 1.83 Å (92 to 105° apart)"}, "lowest_mixture_of_other_formulas": [{"formula": "C", "share_of_atoms": 0.414}, {"formula": "CH4", "space_group": "I-43m", "share_of_atoms": 0.214, "formation_energy_eV_per_atom": -0.258, "structure_is_from": "the Materials Project"}, {"formula": "(NH4)2S5", "space_group": "P2_1/c", "share_of_atoms": 0.214, "formation_energy_eV_per_atom": -0.3, "structure_is_from": "the Materials Project"}, {"formula": "(NH4)2S", "space_group": "Fm-3m", "share_of_atoms": 0.157, "formation_energy_eV_per_atom": -0.377, "structure_is_from": "OQMD"}], "energy_above_that_mixture_meV_per_atom": 214}, "measured": ["Measured at 295 K: a = 7.336 Å, b = 8.593 Å, c = 13.030 Å, α = 84.28°, β = 79.07° and γ = 76.17° (Peng et al., CrystEngComm, 2008; COD 7201850). The relaxed volume is 6.0% smaller. In the measured cell, the relaxed fractional coordinates put every atom but H within 0.12 Å of its measured place, and every H within 0.31 Å. A measured place of H is often rough, above all where it was found with X-rays, which hardly see H and put it too near the atom that it is bonded to."], "notes_on_the_results": {"notes": ["DFT reaches this structure both by itself and after a learned potential has taken the relaxation's first steps. No distortion of lower symmetry was looked for, except any that an order of spins or orbitals brings, so the crystal may be unstable against one.", "Its volume ends 6% smaller than in the measured structure from which it began. The calculation leaves out thermal and zero-point expansion.", "The strongest bonds, judged by their lengths, form separate C₁₆H₁₄N₂S₃ groups, and the shortest contact between those is H–H at 2.41 Å. Between atoms other than H it is C–C at 3.26 Å.", "No moments survive from a start with parallel spins.", "The band gap is direct, at the zone-boundary point k = (0.5, 0, 0). The valence bands are as high at a point near k = (0.37, 0.2, 0.45), to within 0.01 eV. Here k is in the reciprocal axes of the conventional cell."]}, "run_times": {"relaxation_and_ground_state": ["The learned potential PET-MAD, first guess at the structure, which DFT may not use (70 atoms): 65 s on 4 vCPUs (AMD EPYC).", "r²SCAN+rVV10 single point, 2 runs (70 atoms, 12 k-points, spin-polarised): 28 to 29 s each on 16 vCPUs (Intel Xeon).", "r²SCAN+rVV10 relaxation, 4 runs (70 atoms): from 21 s (18 k-points, 2 steps) to 45 s (12 k-points, 12 steps) on 16 vCPUs, summing to 2.2 min.", "r²SCAN+rVV10 single point with band energies, 2 runs (70 atoms, 18 k-points): 23 s (bands at 23 k-points) and 44 s (bands at 66 k-points) on 16 vCPUs (Intel Xeon).", "Together these used 72 vCPU-minutes."]}}